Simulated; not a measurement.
{"formula": "Ba3Fe2NbO9", "space_group": "P-3m1", "property": "magnetic ground state among collinear orders", "method": {"name": "r²SCAN+U (U = 2.5 eV on Fe)", "program": "dft", "known_error": "On oxides and halides with a U in our tests, it told rightly whether a magnet has a net moment or is an antiferromagnet in 158 of 184, missed measured ordered moments by 0.3 μB on average, and gave an order to 10 of 11 that really have none. Its competing phases and elements may have used any of our builds. Put on one zero, their energies agreed within 0.13 meV per atom in nine of ten, but about one magnetic run in fifty ended in another state."}, "notes": ["The moments are spins alone, and a site's is that within a sphere whose radius is about 0.4 of its atom's shortest bond.", "A label such as O1 counts that element's sites, in the structure's order.", "The polarisation is averaged over about 0.1 eV."], "caution": "Some of these results are doubtful; see the notes after them.", "values": {"magnetic_order": "ferromagnetic", "kind_of_order_is_decided_in_this_method": false, "net_moment_μB_per_formula_unit": 9.0, "magnetisation_T": 0.54, "site_moments_μB": {"Fe": 3.82, "Nb": 0.03, "O1": 0.08, "O2": 0.07}, "spin_polarisation_at_fermi_level_percent": 100, "whole_band_gap_of_the_insulating_spin_eV": 1.73, "list_of_orders": [{"order": "parallel spins", "energy_meV_per_magnetic_atom": 0}, {"order": "spins opposed in none of the Fe–Fe pairs at 3.98 Å and all at 5.77 Å", "energy_meV_per_magnetic_atom": 6.3}, {"order": "spins opposed in 1/6 of the Fe–Fe pairs at 3.98 Å and 1/3 at 5.77 Å", "energy_meV_per_magnetic_atom": 15.3}, {"order": "spins opposed in 1/3 of the Fe–Fe pairs at 3.98 Å and 2/3 at 5.77 Å", "energy_meV_per_magnetic_atom": 22}, {"order": "spins opposed in all of the Fe–Fe pairs at 3.98 Å and none at 5.77 Å", "energy_meV_per_magnetic_atom": 163}]}, "structure": {"cell": {"a": 5.689, "c": 6.993}, "sites": [["Ba", "1a", 0, 0, 0], ["Ba", "2d", "1/3", "2/3", 0.3271], ["Fe", "2d", "1/3", "2/3", 0.8389], ["Nb", "1b", 0, 0, 0.5], ["O", "3e", 0.5, 0, 0], ["O", "6i", 0.1656, 0.8344, 0.665]], "relaxed_in": "r²SCAN+U (U = 2.5 eV on Fe)", "starting_structure": "a calculated one from the Alexandria database"}, "ground_state": {"method": "r²SCAN+U", "program": "dft", "energy_above_hull_meV_per_atom": 24}, "notes_on_the_results": {"notes": ["By their coarse meshes of k-points, the list's energies can be several meV off.", "The magnetic order is undecided, since the lowest states are too close to rank with confidence. One of them has opposed spins and no net moment, and the values are for another. The pairs that O bridges at over 140° are Fe–O–Fe at 3.98 Å (180°).", "This is the lowest state found from ten collinear starts. The list's distances and energies, per Fe, are from rougher runs with fewer k-points, on the structure relaxed from parallel spins. With the two compared states relaxed and with the full k-points, the best other state of short period (spins opposed in 1/3 of the pairs at 3.98 Å and 2/3 at 5.77 Å) lies 3.5 meV per Fe higher. An order that turns over less often, as with two layers up and two down, or unevenly, as with one spin in four, lies closer to parallel spins, at +2.0 meV per Fe with the full k-points, but isn't counted as the best other state. The list leaves out further states, from +37 up.", "The best other state, which lay at +22 meV per Fe in the rougher runs, has relaxed into a structure that differs from the ground state's by a strain of up to 1.6% and shifts of up to 0.05 Å. A start with parallel spins that is relaxed from there reaches no clearly lower form.", "The Fe ions lie on a symmetry axis and, by a rough count from the net moment, may have their d level partly filled, and no run started from a Jahn–Teller distortion that alternates from ion to ion. So r²SCAN+U could have missed a gap that needs such a distortion, or an order of the orbitals or charges.", "The electrons with a U may settle in several states, and this is the lowest that a search found in this cell.", "It is a half-metal, with its gap in the minority spin.", "The crystal comes out as a metal with its U, which suits insulators: a U favours moments, and an order of charges or orbitals that would open a gap can be missed."]}}